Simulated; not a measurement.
{"formula": "BaPt2GeSb", "space_group": "P2_1/m", "property": "orbital make-up of the electronic states", "method": {"name": "r²SCAN, with Löwdin's projections of the states", "program": "our DFT code", "known_error": "In our tests on 61 crystals, our DFT code and VASP agreed within 0.05 eV on a centre and 1 point on a share nine times in ten, but another choice of orbitals often changes a share by 10 to 60% of itself, and typically moves a centre by 0.1 eV, or by 0.3 for an early metal's d and 0.7 for a metal's p."}, "notes": ["Our DFT code projects the states on free atoms' orbitals, made orthogonal by Löwdin's method, and our own script averages over energy, so counts and shares are approximate.", "A shell's centre is the mean energy of the middle 80% of its filled states, over all its element's atoms, and its marks are the means around their 10% and 90% points. Its count includes its share of the bonds, so a formally empty shell has one too.", "Energies are from the Fermi level, and states are counted down to −12 eV, or −17 for Ba 5p, Ge 4s, Ge 4p, Sb 5s and Sb 5p. A shell may have gaps between its marks, so its centre is a mean and needn't be a level. Weight in a distant band can pull a mark far out, and the centre too.", "Densities of states are of both spins, and are converged to about 5%, except beside narrow peaks and in dips. Those at the Fermi level are averaged over about 0.1 eV, so beside a steep edge they take in its tail.", "The rest of the states lies in shells that aren't named, such as most elements' outer s, or in no orbital, as between the atoms. Most metals' empty p shells aren't projected on, so their neighbours' counts and shares take in part of that weight.", "The empty d shell of Ba is projected on for the shares, and not for the counts.", "The d shell of Ba is wide enough to take in part of the neighbours' states, so its weight at the Fermi level can be too high.", "These states are calculated without spin–orbit coupling, which would split Ba 5p, Pt 5d and Sb 5p."], "values": {"filled_shells": {"Ba 5p": {"electrons_per_atom": 6.0, "centre_eV": -13.26, "lower_mark_eV": -13.5, "upper_mark_eV": -11.8}, "Pt 5d": {"electrons_per_atom": 9.1, "centre_eV": -3.42, "lower_mark_eV": -5.1, "upper_mark_eV": -1.7}, "Ge 4s": {"electrons_per_atom": 1.6, "centre_eV": -8.56, "lower_mark_eV": -10.5, "upper_mark_eV": -2.6}, "Ge 4p": {"electrons_per_atom": 3.0, "centre_eV": -3.12, "lower_mark_eV": -7.1, "upper_mark_eV": -0.5}, "Sb 5s": {"electrons_per_atom": 1.7, "centre_eV": -9.87, "lower_mark_eV": -11.4, "upper_mark_eV": -3.6}, "Sb 5p": {"electrons_per_atom": 3.6, "centre_eV": -3.7, "lower_mark_eV": -6.0, "upper_mark_eV": -0.6}}, "states_at_the_fermi_level_per_eV_per_atom": 0.44, "mean_states_per_eV_per_atom_in_ranges_from_the_fermi_level": {"−1.5 to 0 eV": 0.56, "−0.3 to 0 eV": 0.44, "0 to 0.3 eV": 0.45, "0 to 1.5 eV": 0.36}, "shares_at_the_fermi_level_percent": {"Pt 5d": 27, "Sb 5p": 23, "Ba 5d": 20, "Ge 4p": 19, "Ge 4s": 2, "Sb 5s": 1, "the rest": 8}, "states_at_the_fermi_level_per_eV_per_atom_of_its_element": {"Ba 5d": 0.45, "Pt 5d": 0.3, "Ge 4s": 0.041, "Ge 4p": 0.41, "Sb 5s": 0.028, "Sb 5p": 0.51}}, "structure": {"cell": {"a": 4.671, "b": 4.62, "c": 10.502, "beta": 91.43}, "sites": [["Ba", "2e", 0.2404, 0.25, 0.2605], ["Pt", "2e", 0.257, 0.25, 0.6053], ["Pt", "2e", 0.8036, 0.25, 0.0033], ["Ge", "2e", 0.7525, 0.25, 0.4998], ["Sb", "2e", 0.2888, 0.25, 0.8725]], "relaxed_in": "r²SCAN", "starting_structure": "a calculated one from the Open Quantum Materials Database"}, "ground_state": {"method": "r²SCAN", "program": "our DFT code", "energy_above_hull_meV_per_atom": 13, "magnetic_order": "none"}, "notes_on_the_results": {"notes": ["Within 1.5 eV of the Fermi level the density of states, per eV and atom and averaged over about 0.1 eV, is highest (0.70) at −0.60 eV. Within 1.5 eV of the Fermi level it is lowest (0.19) at the upper end of that range."]}, "run_times": {"this_property": ["Our DFT code, r²SCAN single point with density of states, 2 runs (10 atoms, 256 k-points, 1,372-point k-mesh for the density of states): 51 to 54 s each on 16 vCPUs (AMD EPYC).", "Of these, the runs added for the analysis of the shells (methods run: r²SCAN) used 14 vCPU-minutes.", "Of these, the runs added for the analysis of the Fermi level (methods run: r²SCAN) used 14 vCPU-minutes.", "A calculation may also rest on runs that weren't added for it."]}}